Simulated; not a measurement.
{"formula": "CsRbGeO2Se", "space_group": "C2/m", "property": "band gap", "method": {"name": "HSE06, without phonons or spin–orbit coupling, but for the values that name the coupling", "program": "dft", "known_error": "In our tests on 150 semiconductors to which it gave 1 to 4 eV, HSE06 missed the measured gap by 0.3 eV on average, and was up to about 1 eV too narrow in ionic ones."}, "notes": ["HSE06's band edges were sought on its k-mesh, at points where the ground state's bands lie at or near their edges, and where its own levels pointed to a narrower gap. So a place that symmetry doesn't fix is usually taken from those bands, and is only rough.", "Coordinates of k are in the reciprocal axes of the conventional cell."], "values": {"band_gap_eV": 3.83, "gap_type": "indirect, but nearly direct", "valence_top_at": "near k = (0, 0.22, 0)", "conduction_bottom_at": "Γ", "least_direct_gap_eV": 3.85, "least_direct_gap_at": "Γ", "band_gap_with_spin_orbit_eV": 3.8}, "structure": {"cell": {"a": 13.163, "b": 6.822, "c": 8.582, "beta": 124.9}, "sites": [["Cs", "4i", 0.098, 0, 0.3095], ["Rb", "4i", 0.3666, 0, 0.2661], ["Ge", "4i", 0.392, 0, 0.8272], ["O", "4g", 0, 0.3148, 0], ["O", "4i", 0.3875, 0, 0.6235], ["Se", "4i", 0.2042, 0, 0.7881]], "relaxed_in": "r²SCAN+rVV10", "starting_structure": "a calculated one from the Open Quantum Materials Database"}, "ground_state": {"method": "r²SCAN+rVV10", "program": "dft", "energy_above_hull_meV_per_atom": 49, "band_gap_eV": 3.14, "magnetic_order": "none"}, "notes_on_the_results": {"notes": ["At their nearest, the two edges' k-points lie 0.20 Å⁻¹ apart.", "The gap with spin–orbit coupling is HSE06's, less the 0.03 eV that the coupling takes from the gap in r²SCAN on this structure."]}, "run_times": {"this_property": ["HSE06 single point with band energies (12 atoms, 3×3×3 k-mesh, bands at 7 k-points): 27 s on 16 vCPUs (Intel Xeon).", "r²SCAN single point, 2 runs (12 atoms): 9 s (36 k-points) and 27 s (135 k-points) on 4 vCPUs (Intel Xeon).", "r²SCAN single point with band energies (12 atoms, 36 k-points, bands at 76 k-points): 13 s on 16 vCPUs (Intel Xeon).", "r²SCAN single point with band energies, 2 runs (12 atoms, 36 k-points): 17 s (bands at 13 k-points) and 19 s (bands at 15 k-points) on 4 vCPUs (Intel Xeon).", "r²SCAN+SOC single point with band energies (12 atoms, 36 k-points, with a search for the band edges over many further k-points): 19 s on 16 vCPUs (Intel Xeon).", "Together these used 21 vCPU-minutes.", "Of these, the runs added for a study of the band edges with spin–orbit coupling (methods run: r²SCAN, r²SCAN+SOC) used 13 vCPU-minutes.", "A calculation may also rest on runs that weren't added for it."]}}